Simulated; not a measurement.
{"material": "amorphous SiO₂/largely crystalline HfO₂ with an oxide layer of 50% Ba and 50% In, at 3.6×10¹⁴ cations/cm²", "family": "thinner and thicker dipole layers between amorphous silica and largely crystalline hafnia", "design": {"dopant": "Ba", "codopant": "In", "share": 50, "cations": 4}, "added_cations_1e14_per_cm2": {"Ba": 1.81, "In": 1.81}, "method": "Learned potentials made this structure. NEP89 quenched the two films, and PET-MAD relaxed them, and then, with every mass set to 25 u, melted the middle of the stack at 5000 K, held it at 3200 K for 4.5 ps, cooled it to 1400 K in 9 ps and then to 100 K, and relaxed it. r²SCAN at 500 eV (PAW, Γ point, dipole correction) then relaxed it for up to 12 steps, towards 0.12 eV/Å. Atoms tagged 0 stayed where the potentials put them, and those tagged 2 moved as one body. The undoped stacks' and crystalline oxides' values were calculated beforehand in the DFT code, with the same PAW files. A threshold shift is the vacuum step of a blank, which is the same stack with a layer of HfO₂, less this stack's. The blank's layer has as many cations as this one. What HSE06 adds to the blank is taken from a blank with eight. No cell was tested for whether bonds still join the silica to the hafnia.", "check_against_measurements": "At this dose the method failed its check. With La, Al and Y, mean shifts from the blank were 0.165 V off, where predicting no shift gives 0.166, though the three came out in the measured order. From the stack with no layer, which wasn't the check's zero, they were 0.05 V off. The measured values were interpolated or scaled from other doses, and the other elements and quantities are unchecked at this one. No measured shift was compared for Ba. No measured shift was compared for In.", "limits": "There is no silicon channel, gate metal or fixed charge, and the layer was put at the interface by hand. The potentials have no explicit long-range electrostatics. PET-MAD's energies favour large dipoles more than r²SCAN's do, so it probably exaggerates differences between layers. The slab's free faces can set its gap. The melt's height is fixed by an assumed volume for each oxide, which the added thickness mostly repeats.", "note": "This is one small glass. Its step scatters from glass to glass by 0.6 to 1.2 V, depending on the layer, so only the mean of many is a prediction. A state's shares are as the DFT code divides it among the atoms, and another division would give other shares.", "zero_of_the_shifts": "The blank only adds HfO₂ to HfO₂, which should shift nothing, yet its vacuum step lies 0.21 ± 0.05 V from that of the stack with no layer, for an unknown cause. So the zero of these shifts is unsure by about that much, and those from the blank were mostly more negative than the measured ones.", "threshold_shift_of_all_cells_V": {"mean": -0.468, "standard_error": 0.082, "cells": 128, "mean_from_the_stack_with_no_layer": -0.255}, "r2SCAN": {"vacuum_step_hafnia_less_silica_eV": -0.322, "slab_gap_eV": 3.651, "highest_filled_state_shares": {"O": 0.93, "Si": 0.02, "Hf": 0.02, "Ba": 0.01, "In": 0.01}, "lowest_empty_state_shares": {"O": 0.64, "Si": 0.31, "Hf": 0.01, "Ba": 0.02, "In": 0.02}, "threshold_shift_V": -1.553, "largest_force_left_eV_per_angstrom": 0.042, "dopants": {"Ba": {"effective_coordination_number": 5.77, "oxygen_bond_angstrom": 2.776, "share_of_its_oxygens_on_Si": 0.69, "share_of_its_oxygens_on_Hf": 0.46}, "In": {"effective_coordination_number": 5.29, "oxygen_bond_angstrom": 2.154, "share_of_its_oxygens_on_Si": 0.36, "share_of_its_oxygens_on_Hf": 0.73}}, "Si_O_Si_bridges": 41, "oxygens_on_one_Si": 13, "O_O_bonds": 0}, "structure_from_the_learned_potentials": {"cell_angstrom": [10.5, 10.5, 28.0], "elements": "O Si Si Si O O O Si O O O Si Si O Si O Si Si Si O Si O O Si O O O Si Si O O O O O Si O O Si O O Si O O O O Si O O Si O O O O Si O Si O O O Si Si O O Si O O O O O O O O Hf O O Hf O O O O Hf O O Hf Hf O Hf O O O Hf O Hf O O O O O Hf O Hf O O O Hf O O Hf O O Hf Hf O O Hf O O O O Hf Hf O O O O Hf O Hf O O Hf O O O Hf O O O Hf O Hf O O Hf Ba O O O In Ba O O In", "tags": "111000111110010001101110010110011100010110000011001010110000011100100001212122111212211222111112212121112212111121222211221111222212112222221121111111111", "positions_angstrom": [[5.031, 2.962, 12.53], [6.674, 7.334, 12.006], [6.708, 6.924, 9.22], [1.159, 3.825, 6.101], [6.919, 7.622, 6.117], [6.469, 1.469, 6.338], [9.884, 4.648, 10.173], [8.544, 5.325, 10.958], [3.858, 9.462, 13.619], [9.982, 0.772, 10.189], [1.864, 10.006, 10.546], [8.874, 3.632, 6.426], [10.361, 4.846, 8.602], [9.496, 7.522, 16.494], [3.841, 4.795, 5.905], [1.033, 4.197, 7.688], [7.846, 0.888, 7.015], [8.408, 0.544, 10.049], [3.456, 10.375, 10.282], [4.77, 3.497, 5.506], [9.226, 7.136, 14.913], [10.492, 2.832, 13.257], [6.475, 8.82, 12.652], [8.081, 8.376, 7.0], [1.217, 0.791, 8.338], [8.323, 4.363, 12.209], [1.856, 8.238, 7.518], [5.781, 2.122, 13.752], [0.671, 10.383, 9.528], [8.982, 2.022, 6.72], [10.392, 9.069, 8.97], [8.22, 6.835, 11.709], [5.949, 7.388, 10.558], [7.668, 7.485, 14.584], [2.26, 1.358, 7.235], [3.602, 4.779, 7.504], [3.718, 9.927, 8.728], [1.557, 3.098, 13.735], [2.317, 4.683, 5.312], [1.619, 4.532, 14.516], [3.798, 2.872, 11.451], [7.567, 8.204, 8.56], [1.594, 2.268, 6.086], [10.159, 4.002, 5.475], [4.715, 6.122, 5.583], [6.066, 3.047, 6.389], [5.786, 6.483, 13.079], [7.669, 0.262, 11.338], [0.318, 7.854, 7.994], [0.245, 6.421, 8.768], [1.91, 1.79, 14.65], [8.157, 9.908, 6.459], [2.471, 3.209, 12.325], [4.162, 3.597, 8.446], [4.215, 8.684, 18.628], [6.183, 6.788, 14.67], [7.372, 3.883, 5.864], [3.384, 2.216, 8.047], [7.768, 0.681, 8.601], [3.17, 9.232, 7.352], [5.41, 7.195, 6.593], [4.027, 3.811, 10.078], [7.549, 5.597, 9.656], [5.115, 9.752, 12.669], [5.585, 6.609, 8.108], [2.811, 0.039, 6.458], [3.651, 1.407, 10.743], [9.612, 7.793, 6.873], [8.996, 4.578, 7.749], [4.389, 8.449, 6.661], [5.712, 3.369, 7.961], [10.138, 8.02, 13.974], [4.206, 10.456, 22.259], [9.551, 8.728, 18.683], [5.679, 10.457, 20.874], [8.38, 10.436, 18.466], [2.914, 8.713, 22.631], [8.199, 6.955, 20.68], [4.583, 3.62, 17.445], [7.02, 8.778, 19.011], [0.399, 1.743, 17.091], [8.202, 3.456, 20.681], [1.762, 8.994, 15.428], [4.207, 3.456, 22.262], [6.791, 5.209, 21.166], [7.046, 5.13, 19.039], [0.583, 8.842, 17.025], [5.674, 6.957, 20.872], [0.108, 1.706, 22.682], [0.107, 8.707, 22.684], [8.926, 3.679, 14.044], [9.548, 1.8, 18.575], [8.361, 3.466, 18.551], [7.02, 1.67, 18.998], [2.109, 5.162, 19.106], [2.953, 10.457, 20.673], [5.354, 8.705, 22.687], [1.702, 8.77, 18.867], [9.459, 3.456, 22.262], [6.195, 5.302, 15.274], [1.54, 5.21, 21.16], [9.748, 10.469, 16.739], [9.763, 3.026, 15.949], [1.62, 3.392, 17.152], [1.544, 1.708, 21.159], [0.423, 6.959, 20.869], [5.227, 7.85, 15.427], [6.794, 1.706, 21.167], [1.738, 1.695, 19.073], [1.81, 0.264, 17.07], [5.711, 8.697, 17.292], [8.496, 7.013, 18.473], [5.679, 3.457, 20.875], [9.481, 5.164, 18.082], [1.543, 8.709, 21.157], [0.428, 10.458, 20.868], [0.105, 5.208, 22.684], [5.352, 5.208, 22.688], [6.973, 7.004, 17.222], [2.964, 3.325, 18.6], [9.456, 6.957, 22.262], [8.205, 10.45, 20.681], [4.41, 6.301, 17.639], [6.933, 10.417, 17.001], [5.072, 2.007, 15.199], [5.667, 1.738, 17.238], [2.951, 3.459, 20.678], [9.461, 10.454, 22.261], [8.165, 5.209, 22.635], [8.168, 1.709, 22.636], [3.136, 10.458, 18.559], [2.911, 5.212, 22.631], [4.289, 1.597, 18.746], [7.1, 3.314, 17.027], [6.792, 8.707, 21.165], [2.947, 6.966, 20.676], [0.426, 3.459, 20.869], [2.915, 1.709, 22.63], [4.204, 6.958, 22.26], [5.355, 1.706, 22.688], [2.831, 6.97, 18.524], [4.42, 10.434, 16.8], [8.165, 8.706, 22.638], [5.938, 5.113, 17.237], [2.423, 7.131, 14.069], [9.438, 5.51, 14.864], [4.507, 9.571, 11.17], [1.501, 6.802, 16.977], [3.052, 0.142, 15.157], [8.579, 10.219, 13.828], [5.803, 0.614, 13.146], [7.364, 2.443, 13.98], [0.468, 4.969, 16.411]]}, "structure_after_r2SCAN": {"cell_angstrom": [10.5, 10.5, 28.0], "elements": "O Si Si Si O O O Si O O O Si Si O Si O Si Si Si O Si O O Si O O O Si Si O O O O O Si O O Si O O Si O O O O Si O O Si O O O O Si O Si O O O Si Si O O Si O O O O O O O O Hf O O Hf O O O O Hf O O Hf Hf O Hf O O O Hf O Hf O O O O O Hf O Hf O O O Hf O O Hf O O Hf Hf O O Hf O O O O Hf Hf O O O O Hf O Hf O O Hf O O O Hf O O O Hf O Hf O O Hf Ba O O O In Ba O O In", "tags": "111000111110010001101110010110011100010110000011001010110000011100100001212122111212211222111112212121112212111121222211221111222212112222221121111111111", "positions_angstrom": [[5.048, 2.897, 12.464], [6.68, 7.195, 11.955], [6.737, 6.895, 9.188], [1.159, 3.825, 6.101], [6.919, 7.622, 6.117], [6.469, 1.469, 6.338], [9.902, 4.611, 10.158], [8.508, 5.207, 10.896], [3.823, 9.118, 13.484], [9.95, 0.771, 10.175], [1.849, 10.029, 10.547], [8.874, 3.632, 6.426], [10.361, 4.846, 8.602], [9.44, 7.188, 16.264], [3.841, 4.795, 5.905], [1.033, 4.197, 7.688], [7.846, 0.888, 7.015], [8.377, 0.526, 10.064], [3.453, 10.324, 10.274], [4.77, 3.497, 5.506], [9.174, 6.808, 14.683], [10.476, 2.588, 13.009], [6.464, 8.671, 12.613], [8.081, 8.376, 7.0], [1.217, 0.791, 8.338], [8.231, 4.161, 12.058], [1.856, 8.238, 7.518], [5.742, 1.945, 13.622], [0.652, 10.396, 9.531], [8.982, 2.022, 6.72], [10.392, 9.069, 8.97], [8.221, 6.69, 11.66], [5.972, 7.333, 10.512], [7.608, 7.145, 14.378], [2.26, 1.358, 7.235], [3.602, 4.779, 7.504], [3.718, 9.927, 8.728], [1.52, 2.842, 13.543], [2.317, 4.683, 5.312], [1.564, 4.251, 14.363], [3.831, 2.8, 11.385], [7.567, 8.204, 8.56], [1.594, 2.268, 6.086], [10.159, 4.002, 5.475], [4.715, 6.122, 5.583], [6.066, 3.047, 6.389], [5.726, 6.268, 12.884], [7.64, 0.198, 11.343], [0.318, 7.854, 7.994], [0.245, 6.421, 8.768], [1.901, 1.498, 14.378], [8.157, 9.908, 6.459], [2.456, 3.083, 12.178], [4.162, 3.597, 8.446], [4.166, 8.343, 18.377], [6.123, 6.453, 14.482], [7.372, 3.883, 5.864], [3.384, 2.216, 8.047], [7.768, 0.681, 8.601], [3.17, 9.232, 7.352], [5.41, 7.195, 6.593], [4.037, 3.798, 10.062], [7.553, 5.541, 9.577], [5.062, 9.532, 12.574], [5.585, 6.609, 8.108], [2.811, 0.039, 6.458], [3.759, 1.339, 10.68], [9.612, 7.793, 6.873], [8.996, 4.578, 7.749], [4.389, 8.449, 6.661], [5.712, 3.369, 7.961], [10.076, 7.702, 13.756], [4.166, 10.1, 21.99], [9.506, 8.396, 18.435], [5.638, 10.101, 20.605], [8.335, 10.091, 18.203], [2.873, 8.358, 22.362], [8.158, 6.6, 20.41], [4.558, 3.299, 17.288], [6.977, 8.437, 18.736], [0.356, 1.396, 16.868], [8.161, 3.1, 20.411], [1.683, 8.666, 15.161], [4.166, 3.101, 21.992], [6.75, 4.854, 20.896], [7.016, 4.791, 18.774], [0.54, 8.487, 16.769], [5.633, 6.602, 20.602], [0.067, 1.35, 22.413], [0.066, 8.352, 22.415], [8.904, 3.373, 13.845], [9.494, 1.454, 18.326], [8.325, 3.131, 18.294], [6.976, 1.315, 18.732], [2.049, 4.818, 18.826], [2.912, 10.102, 20.404], [5.314, 8.35, 22.418], [1.658, 8.426, 18.598], [9.418, 3.1, 21.993], [6.125, 4.947, 15.024], [1.499, 4.855, 20.89], [9.698, 10.129, 16.476], [9.716, 2.664, 15.704], [1.572, 3.039, 16.894], [1.503, 1.353, 20.889], [0.382, 6.604, 20.6], [5.162, 7.513, 15.224], [6.753, 1.351, 20.898], [1.678, 1.339, 18.8], [1.76, -0.078, 16.807], [5.658, 8.364, 17.05], [8.448, 6.679, 18.217], [5.638, 3.102, 20.605], [9.452, 4.823, 17.831], [1.502, 8.353, 20.888], [0.387, 10.103, 20.599], [0.064, 4.852, 22.415], [5.311, 4.852, 22.418], [6.928, 6.658, 16.965], [2.906, 2.98, 18.351], [9.416, 6.602, 21.992], [8.164, 10.095, 20.412], [4.366, 5.971, 17.376], [6.908, 10.072, 16.707], [5.049, 1.825, 15.065], [5.621, 1.415, 17.029], [2.91, 3.103, 20.408], [9.42, 10.099, 21.991], [8.124, 4.854, 22.366], [8.127, 1.353, 22.367], [3.086, 10.111, 18.303], [2.87, 4.857, 22.361], [4.229, 1.246, 18.512], [7.064, 2.987, 16.783], [6.751, 8.352, 20.895], [2.906, 6.611, 20.406], [0.385, 3.104, 20.6], [2.874, 1.354, 22.361], [4.163, 6.603, 21.99], [5.314, 1.351, 22.418], [2.794, 6.625, 18.266], [4.377, 10.107, 16.552], [8.124, 8.351, 22.368], [5.896, 4.774, 16.997], [2.377, 6.787, 13.83], [9.388, 5.188, 14.654], [4.467, 9.404, 11.075], [1.463, 6.485, 16.711], [2.964, -0.184, 14.937], [8.488, 9.984, 13.903], [5.6, 0.46, 13.0], [7.347, 2.141, 13.799], [0.439, 4.652, 16.208]]}, "run_times": ["melt and quench of 2 cells with the learned potential PET-MAD, 64 runs (153 atoms): 2,117 to 4,718 s each on 4 vCPUs (AMD EPYC, Intel Xeon).", "r²SCAN relaxation, 128 runs (153 atoms): 93 to 873 s each on 16 vCPUs (AMD EPYC, Intel Xeon).", "HSE06 single point, 4 runs (153 atoms): 339 to 853 s each on 16 vCPUs (AMD EPYC, Intel Xeon)."]}